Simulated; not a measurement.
{"formula": "Ba2TbOsO6", "space_group": "Fm-3m", "property": "band gap", "method": {"name": "HSE06, without phonons or spin–orbit coupling", "program": "our DFT code", "known_error": "In our one test on a magnet of a 4d or 5d metal HSE06's gap was about 2 eV wider than the measured one, and in 44 magnetic insulators of 3d metals it missed by 0.7 eV on average."}, "notes": ["Whether the gap is direct is judged in the zone of the magnetic cell, which is twice as large as the crystal's primitive cell and folds its bands.", "Real 4f levels can lie within the gap, and absorb light below it.", "Spin–orbit coupling, which is left out, may change this gap.", "The remaining notes are on the crystal's structure and ground state.", "Tb is calculated as trivalent, with its 4f electrons held in the core, so their moment and levels are left out. Its PAW file is pslibrary's, regenerated with an added f projector that was set by agreement with VASP.", "The ground state's values with spin–orbit coupling are our DFT code's without it, plus the changes that VASP finds in r²SCAN, since our DFT code can't add it with our PAW files that hold 4f electrons in the core.", "The magnetic orders were compared without spin–orbit coupling, which is strong on Os, and can change which is lowest.", "r²SCAN can choose the wrong magnetic order, or give one to a crystal that really has none."], "values": {"band_gap_eV": 1.88, "gap_type": "indirect", "least_direct_gap_eV": 2.15, "band_gap_with_spin_orbit_eV": null}, "structure": {"cell": {"a": 8.395}, "sites": [["Ba", "8c", 0.25, 0.25, 0.25], ["Tb", "4a", 0, 0, 0], ["Os", "4b", 0.5, 0.5, 0.5], ["O", "24e", 0.266, 0, 0]], "relaxed_in": "r²SCAN", "starting_structure": "a calculated one from the Open Quantum Materials Database"}, "ground_state": {"method": "r²SCAN", "program": "our DFT code", "energy_above_hull_meV_per_atom": 0, "band_gap_eV": 0.71, "band_gap_with_spin_orbit_eV": 0.71, "magnetic_order_without_4f_moments": "antiferromagnetic"}, "notes_on_the_results": {"notes": ["HSE06 with spin–orbit coupling isn't set up here for magnets. The change that the coupling makes in VASP's r²SCAN would leave a gap of 1.88 eV, but what it does to this partly filled shell there needn't hold in HSE06.", "The remaining notes are on the crystal's structure and ground state.", "Tb's filled 4f level can really lie above the anions' bands, and narrow the gap greatly. Tb₂O₃'s measured optical gap is 3.8 eV (quoted by Gillen et al., arXiv:1208.0503), while in our test HSE06 gave 5.1 with Tb's 4f shell frozen."]}, "run_times": {"this_property": ["Our DFT code, HSE06 single point (20 atoms, 32 k-points, spin-polarised): 58 s on 16 vCPUs (AMD EPYC)."]}}